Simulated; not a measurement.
{"formula": "Mg3Pt4Ga", "space_group": "I4/mmm", "property": "plasma frequency and Fermi velocity", "method": {"name": "r²SCAN", "program": "The DFT code and BoltzTraP2 26.3.1", "known_error": "In our tests on 28 metals, its plasma frequencies missed the measured ones by 13% in the median and were mostly too high, most of all in the magnets Fe and FeSn, at 1.7 and 2.6 times the measured."}, "notes": ["BoltzTraP2 interpolated the bands from 1066 irreducible k-points. The sums over the Fermi surface are at 300 K, without spin–orbit coupling. The plasma frequency is Drude's, unscreened. All electrons are taken to have one mean free path λ, which isn't calculated. Correlations that make electrons heavier are left out."], "structure": {"cell": {"a": 4.127, "c": 14.275}, "sites": [["Mg", "2a", 0, 0, 0], ["Mg", "4e", 0, 0, 0.2488], ["Pt", "8g", 0, 0.5, 0.1201], ["Ga", "2b", 0, 0, 0.5]], "relaxed_in": "r²SCAN", "starting_structure": "a calculated one from the Alexandria database"}, "values": {"plasma_frequency_eV": 6.59, "rms_fermi_velocity_1e5_m_per_s": 11.8, "resistivity_times_mean_free_path_1e-16_ohm_m2": 13.8, "lowest_plasma_frequency_eV": 5.96, "highest_plasma_frequency_eV": 7.7, "resistivity_times_mean_free_path_along_best_axis_1e-16_ohm_m2": 10.0, "resistivity_times_mean_free_path_along_worst_axis_1e-16_ohm_m2": 17.0}, "ground_state": {"method": "r²SCAN", "program": "dft", "energy_above_hull_meV_per_atom": 0, "magnetic_order": "none"}, "notes_on_the_results": {"notes": ["The plasma frequency is 5.96 eV in the ab plane and 7.70 along c, with a root mean square of 6.59. On their own k-mesh, these sums have 0.18 states per eV and atom at the Fermi level.", "The resistivity times λ is 17.0 × 10⁻¹⁶ Ω m² in the ab plane and 10.0 along c, with a harmonic mean of 13.8."]}, "run_times": {"this_property": ["r²SCAN single point with band energies, 2 runs (8 atoms, 400 k-points): 14 s (bands at 65 k-points) and 21 s (bands at 161 k-points) on 4 vCPUs (AMD EPYC).", "r²SCAN single point with band energies, 5 runs (8 atoms, 400 k-points): from 8 s (bands at 320 k-points) to 18 s (bands at 1,066 k-points) on 16 vCPUs (AMD EPYC), summing to 58 s.", "BoltzTraP2, band interpolation and Boltzmann transport, 4 runs (8 atoms, 5 bands): from 14 s (161 irreducible k-points) to 18 s (1,066 irreducible k-points) on 4 vCPUs (AMD EPYC), summing to 64 s.", "Together these used 22 vCPU-minutes."]}}